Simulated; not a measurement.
{"material": "amorphous La₂O₃", "defect": "Zn in place of La", "method": "These results are calculated by density functional theory, in the hybrid HSE06 unless a key names another functional. The film is modelled by 6 periodic cells, with no surface, which were chosen from 9 for a low energy and a wide gap. First the learned potential PET-MAD-S 1.6 quenched them from the melt at about 400 K/ps, with springs to keep hot anions from pairing. r²SCAN then aged each by keeping whichever of over 100 local disturbances lowered it, and r²SCAN+rVV10 relaxed it to zero stress. Plain r²SCAN then relaxed its atoms once more. Each site is a random La atom of a cell. The film only relaxes about the defect, and isn't melted or annealed with it, so an impurity that was there during growth may be bonded otherwise. Our plane-wave PAW DFT code relaxed each charge at fixed volume and spin, first in r²SCAN (500 eV) from distorted starts and from the neighbouring charges' structures, and then in HSE06 (450 eV) from the best of those, at Γ. Spin–orbit coupling and zero-point motion are left out. Charged cells have Kumagai and Oba's correction, and vertical levels that of Gake et al., both in our own code, with the film's dielectric constants from perturbation theory in r²SCAN, at Γ in one to three of its cells.", "known_error": "In our tests, mostly on vacancies, H and main-group guests in oxides and nitrides, a site's thermodynamic level in HSE06 moved by 0.05 eV in VASP at the same structures (root mean square), by 0.2 in a cell four times as large, and by 0.2 with 60% more starts, which moved a mean of six sites by 0.1. Most hardly moved, and a few by 1 eV or more. Those starts moved HSE06's vertical levels by 0.4 eV, and formation energies in both HSE06 and r²SCAN by 0.2, apart from two sites in Si₃N₄. Where we compared them, HSE06's gaps of such cells lay from about 1.5 eV under measured ones (SiO₂ and AlN) to about 1 over (Nb₂O₅), so whether a level near an edge is in a real film's gap isn't settled.", "check_against_measurements": "In HSE06, eleven vertical levels in amorphous oxides were 0.9 eV from measured absorption, photoemission and detrapping energies (root mean square), which misses our bar of 0.6, though an absorption also has the attraction that these leave out. The error in a change was 1.2 eV, against 2.1 for predicting none. HSE06's thermodynamic levels in two silicate glasses failed against redox potentials in melts: under 80% of pairs were in order, and changes were worse than predicting none. A melt compensates each charge and these cells don't, and the errors follow the defect's charge, by about 1 eV for each unit.", "definitions": "A level is the Fermi level at which two relaxed charges are equal in energy, whatever barrier lies between them. A vertical level keeps the atoms of its first charge, and has no attraction between electron and hole. Each method's edges are its own highest filled and lowest empty levels of the same cell with nothing added. They can be tail states, and they and the film's own traps can lie on the miscoordinated atoms that a fast quench leaves. U is the level at which a charge gains an electron less that at which it loses one. It is given only at sites where every carrier is on or beside the defect, and the spin on the Zn changes in both steps with no bond between anions made or broken, so its mean needn't be the difference of the mean levels. A carrier counts as spread if under about half of it lies in a sphere of 15 atoms' volume. So small a cell can't hold a shallow, hydrogen-like state. A state with no unpaired electron is spin-restricted. Each method has its own state of each charge, which is the lowest that it found, except that one with a spread carrier has to be 0.7 eV lower to count, and one with a carrier trapped elsewhere 0.5 eV. Charges that weren't tried can be lower, as the film itself can trap further carriers. A bond is any contact within 0.45 Å of the covalent radii's sum that no third atom bridges at over 80°. Formation energies have the Fermi level at the method's own valence edge, and exchange atoms with hcp Zn and double hcp La. They leave out what the glass itself gained, where undoing the defect shows a gain. If the Zn held all the change, its formal valence would be the charge plus 3. An atom's spin or share is that in its Voronoi cell.", "charges_tried": ["0", "−1"], "site": "2 of 6", "place_angstrom": [2.6, 4.99, 4.57], "bonds_of_the_La_that_was_there_in_r2scan": "O at 2.31, O at 2.37, O at 2.43, O at 2.44, O at 2.52, O at 2.73, O at 3.17 Å", "the_host_cells_atoms_by_number_of_bonds_in_r2scan": {"La": {"5": 3, "6": 22, "7": 17}, "O": {"3": 2, "4": 45, "5": 16}}, "structure_before_relaxing_made_from_the_r2scan_host": {"lattice_angstrom": [[12.335, 0.01, 0.877], [-0.002, 11.913, -0.196], [0.878, -0.191, 12.396]], "positions_angstrom": {"La1": [11.72, 5.11, 2.46], "La2": [-0.55, 11.29, 6.89], "La3": [0.9, 1.71, 1.1], "La4": [11.91, 8.24, 10.0], "La5": [2.47, 1.95, 6.88], "La6": [9.35, 4.81, 5.57], "La7": [5.28, 7.83, 4.28], "La8": [2.35, 6.82, 10.93], "La9": [1.89, 8.21, 2.51], "La10": [5.73, 7.85, 12.79], "La11": [8.53, 6.84, 8.87], "La12": [2.26, 8.27, 6.53], "La13": [7.99, 1.18, 5.45], "La14": [11.58, 1.24, 11.37], "La15": [8.39, 9.95, 6.96], "La16": [6.01, 4.24, 5.28], "La17": [12.45, 4.73, 8.74], "La18": [10.78, 10.87, 4.15], "La19": [6.68, 4.96, 1.93], "La20": [8.9, 7.6, 3.57], "La21": [12.09, 2.6, 5.4], "La22": [7.6, 1.67, 12.26], "La23": [9.28, 2.29, 2.24], "La24": [8.81, 10.61, 10.52], "La25": [4.78, 1.64, 3.23], "La26": [5.71, 0.94, 9.25], "La27": [4.99, 11.0, 5.89], "La28": [4.18, 5.23, 8.03], "La29": [11.47, 10.15, 0.89], "La30": [1.86, 11.37, 3.78], "La31": [7.36, 10.86, 2.18], "La32": [6.46, 4.61, 10.71], "La33": [4.02, 11.33, 0.02], "La34": [5.31, 8.68, 8.92], "La35": [8.42, 8.11, 0.33], "La36": [2.36, 10.85, 9.66], "La37": [3.16, 4.82, 1.18], "La38": [2.68, 2.66, 10.33], "La39": [10.42, 4.86, 11.69], "La40": [9.26, 2.66, 8.71], "La41": [11.43, 7.8, 6.16], "O42": [13.7, 0.99, 9.83], "O43": [10.68, 9.62, 11.58], "O44": [9.04, 0.3, 3.48], "O45": [5.75, 0.48, 1.49], "O46": [4.12, 3.51, 6.28], "O47": [9.9, 0.02, 6.37], "O48": [3.83, 12.54, 10.68], "O49": [4.22, 10.81, 8.15], "O50": [10.41, 9.34, 8.23], "O51": [6.82, 8.51, 2.63], "O52": [7.16, 2.91, 3.63], "O53": [9.44, 6.22, 1.58], "O54": [1.07, 9.84, 7.94], "O55": [4.53, 5.93, 11.65], "O56": [6.68, -0.18, 10.95], "O57": [13.6, 3.72, 6.82], "O58": [6.92, 11.98, 7.09], "O59": [12.28, 0.83, 3.84], "O60": [8.77, 4.7, 9.81], "O61": [4.46, 9.42, 14.0], "O62": [2.85, 0.79, 2.04], "O63": [1.49, 7.08, 4.57], "O64": [8.97, 3.46, 13.06], "O65": [13.6, 8.9, 11.7], "O66": [9.36, 6.72, 6.78], "O67": [0.82, 0.82, 5.74], "O68": [2.44, 3.52, 12.39], "O69": [7.61, 9.08, 9.07], "O70": [3.99, 6.8, 2.36], "O71": [4.2, 6.32, 5.82], "O72": [7.81, 3.28, 6.62], "O73": [9.55, 9.46, 2.18], "O74": [2.21, 4.11, 8.59], "O75": [9.97, 7.04, 10.69], "O76": [10.15, 0.45, 9.63], "O77": [0.04, 12.14, -0.8], "O78": [4.74, 3.26, 9.47], "O79": [6.17, 6.3, 8.95], "O80": [8.75, 0.69, 0.34], "O81": [6.63, 6.41, 0.06], "O82": [4.5, 4.07, 3.35], "O83": [7.11, 6.02, 4.21], "O84": [11.06, 3.02, 0.91], "O85": [7.36, 2.37, 10.06], "O86": [0.24, 6.95, 7.19], "O87": [5.2, 3.7, 0.49], "O88": [6.73, 9.67, 0.01], "O89": [1.15, 6.62, 0.94], "O90": [3.41, 9.48, 4.81], "O91": [10.41, 3.51, 3.92], "O92": [3.61, 9.33, -1.38], "O93": [6.29, -0.03, 4.3], "O94": [11.18, 3.22, 10.17], "O95": [3.25, 7.37, 8.6], "O96": [12.62, 5.98, 11.01], "O97": [12.51, -1.95, 6.03], "O98": [9.59, 9.13, 5.15], "O99": [1.11, 3.88, 2.87], "O100": [6.24, 9.04, 6.2], "O101": [10.73, 3.74, 7.1], "O102": [12.7, 9.93, 2.89], "O103": [10.87, 6.38, 4.28], "O104": [3.54, 0.73, 5.07], "Zn105": [2.6, 4.99, 4.57]}}, "gap_in_hse06_ev": 4.82, "gap_in_r2scan_ev": 3.8, "levels": [{"charges": "0/−1", "above_valence_edge_in_hse06_ev": 0.9, "below_conduction_edge_in_hse06_ev": 3.92, "above_valence_edge_in_r2scan_ev": 0.15, "notes_on_hse06": ["Here the spin changes on the atoms beside the Zn, and hardly on the Zn itself."]}], "vertical_levels": [{"from_charge": "0", "to_charge": "−1", "above_valence_edge_in_hse06_ev": 2.21, "below_conduction_edge_in_hse06_ev": 2.61}], "states_in_hse06": [{"charge": "0", "unpaired_electrons": 1, "carriers": "on or beside the defect", "lowest_of_the_charges_tried_at_fermi_levels": "below 0.90 eV", "formation_energy_in_r2scan_ev": 6.69, "bonds_of_the_added_Zn": "O at 1.95, O at 1.99, O at 2.05, O at 2.06 Å", "atoms_with_most_spin": [{"atom": "O63", "spin": 0.89, "from_the_added_atom_angstrom": 2.1, "bonds": "Zn at 2.06, La at 2.61, La at 2.71 Å"}], "other_minima": [{"uncorrected_energy_over_this_in_hse06_ev": -0.17, "unpaired_electrons": 1, "carriers": "some trapped elsewhere in the film"}, {"uncorrected_energy_over_this_in_hse06_ev": 0.56, "unpaired_electrons": 1}], "unpaired_electrons_tried_in_either_method": [1], "starts": {"HSE06": 4, "r²SCAN": 11}, "largest_force_ev_per_angstrom": 0.041, "relaxed_positions_of_atoms_that_moved_over_0.15_angstrom": {"La1": [11.62, 5.25, 2.53], "La3": [0.79, 1.84, 1.07], "La7": [5.29, 7.56, 4.34], "La12": [2.29, 8.3, 6.74], "La13": [7.85, 1.09, 5.46], "La16": [5.88, 4.0, 5.26], "La17": [12.62, 4.75, 8.69], "La21": [12.19, 2.82, 5.31], "La25": [4.64, 1.55, 3.14], "La26": [5.83, 1.22, 9.11], "La27": [4.87, 10.81, 5.76], "La28": [4.29, 5.02, 8.09], "La30": [1.61, 11.48, 3.68], "La32": [6.46, 4.67, 10.88], "La33": [4.01, 11.33, -0.16], "La37": [3.06, 4.82, 1.41], "La41": [11.29, 7.9, 6.29], "O42": [13.7, 0.89, 9.68], "O46": [4.69, 2.8, 6.87], "O47": [9.69, -0.08, 6.37], "O48": [3.94, 12.43, 10.27], "O49": [3.79, 10.05, 7.78], "O52": [6.98, 2.83, 3.51], "O54": [0.91, 9.81, 7.93], "O57": [13.89, 3.84, 6.67], "O58": [6.71, 11.83, 7.03], "O59": [12.14, 0.9, 3.82], "O61": [4.37, 9.41, 13.84], "O62": [2.75, 0.78, 1.92], "O63": [1.85, 6.71, 4.59], "O67": [0.67, 0.92, 5.66], "O68": [2.65, 3.45, 12.3], "O71": [4.39, 5.83, 5.83], "O74": [2.29, 3.89, 8.49], "O78": [4.79, 3.37, 9.76], "O82": [4.06, 3.9, 3.63], "O83": [7.19, 5.84, 4.27], "O87": [5.22, 3.75, 0.71], "O90": [3.37, 9.08, 4.73], "O93": [6.16, -0.11, 4.24], "O95": [3.25, 7.13, 8.61], "O99": [0.91, 3.81, 2.58], "O100": [6.23, 8.93, 6.1], "O101": [10.87, 3.84, 7.12], "O104": [3.41, 0.57, 4.97], "Zn105": [2.85, 4.93, 4.82]}}, {"charge": "−1", "unpaired_electrons": 0, "lowest_of_the_charges_tried_at_fermi_levels": "above 0.90 eV", "formation_energy_in_r2scan_ev": 6.84, "correction_included_in_hse06_ev": 0.25, "bonds_of_the_added_Zn": "O at 2.00, O at 2.01, O at 2.08, O at 2.11 Å", "other_minima": [{"uncorrected_energy_over_this_in_hse06_ev": 0.1, "unpaired_electrons": 0}], "unpaired_electrons_tried_in_either_method": [0], "starts": {"HSE06": 2, "r²SCAN": 8}, "largest_force_ev_per_angstrom": 0.028, "relaxed_positions_of_atoms_that_moved_over_0.15_angstrom": {"La7": [5.27, 7.68, 4.36], "La16": [5.79, 4.11, 5.24], "La21": [12.18, 2.77, 5.32], "La28": [4.28, 5.09, 8.11], "La30": [1.71, 11.43, 3.7], "La32": [6.45, 4.68, 10.87], "La37": [3.06, 4.83, 1.43], "O46": [4.64, 2.93, 6.83], "O47": [9.78, -0.07, 6.35], "O52": [6.93, 2.91, 3.51], "O55": [4.54, 6.0, 11.79], "O57": [13.84, 3.85, 6.67], "O63": [1.68, 6.87, 4.59], "O68": [2.58, 3.5, 12.34], "O71": [4.29, 5.97, 5.86], "O74": [2.28, 3.97, 8.5], "O78": [4.77, 3.38, 9.76], "O82": [3.96, 3.97, 3.67], "O87": [5.2, 3.77, 0.73], "O90": [3.44, 9.3, 4.84], "O99": [0.87, 3.77, 2.59], "O104": [3.45, 0.64, 4.99], "Zn105": [2.66, 5.13, 4.8]}}]}